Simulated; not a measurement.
{"formula": "NaNO2", "space_group": "Imm2", "property": "relaxed structure and ground state", "method": {"name": "revPBE+D3", "program": "dft", "in_general": "The crystal is relaxed with density functional theory in a plane-wave PAW code, using revPBE+D3, with spin. That is revPBE, a GGA functional, with the D3(BJ) correction for dispersion forces. DFT starts from a learned potential's guess (PET-MAD or PET-OMat) where that lies near the starting structure, and from the starting structure too where the guess goes far. A few collinear magnetic orders are tried wherever a moment survives, and the relaxation keeps the starting symmetry unless such an order lowers it. All this is at 0 K, for perfectly ordered crystals, without zero-point energy, spin–orbit coupling or a Hubbard U."}, "structure": {"cell": {"a": 3.561, "b": 5.488, "c": 5.598}, "sites": [["Na", "2a", 0, 0, 0], ["N", "2a", 0, 0, 0.463], ["O", "4d", 0, 0.1943, 0.5863]], "relaxed_in": "revPBE+D3", "starting_structure": "a measured one from the Crystallography Open Database", "before_relaxation": {"space_group": "Imm2", "cell": {"a": 3.502, "b": 5.379, "c": 5.521}, "sites": [["Na", "2a", 0, 0, 0], ["N", "2a", 0, 0, 0.4656], ["O", "4d", 0, 0.1965, 0.5883]]}}, "values": {"volume_Å3_per_atom": 13.67, "density_g_per_cm3": 2.09, "formation_energy_eV_per_atom": -0.892, "band_gap_eV": 2.5, "least_direct_gap_eV": 2.66, "magnetic_order": "none"}, "measured": ["Measured at 30 K: a = 3.502 Å, b = 5.379 Å and c = 5.521 Å (Gohda et al., Acta Crystallographica B, 2000; COD 2101996). The relaxed volume is 5.2% larger. In the measured cell, the relaxed fractional coordinates put every atom within 0.02 Å of its measured place."], "notes_on_the_results": {"notes": ["Relaxed NaNO₂: space group Imm2, 4 atoms in the primitive cell, 13.67 Å³ per atom, 2.09 g/cm³", "Neighbours: Na has 6 O (4 at 2.49 and 2 at 2.55 Å) and 1 N at 2.59 Å [1 more N at 3.01 Å]. N has 2 O at 1.27 Å (114° apart) and 1 Na at 2.59 Å. O has 1 N at 1.27 Å and 3 Na (2 at 2.49 and 1 at 2.55 Å). The shortest Na–Na distance is 3.56 Å.", "Formation energy: −0.892 eV per atom, from bcc Na (space group Im-3m), N₂ molecules and O₂ molecules.", "Magnetism: no moments survive from a start with parallel spins.", "Band gap (revPBE+D3): 2.50 eV, indirect, from the zone-boundary point k = (0.5, 0.5, 0.5) to a point near k = (0.44, 0, 0). The least direct gap is 2.66 eV, at a point near k = (0.47, 0, 0.02). Here k is in the reciprocal axes of the conventional cell."]}, "run_times": {"this_calculation": ["The learned potential PET-MAD, first guess at the structure, which DFT may not use (4 atoms): 13 s on 4 vCPUs (Intel Xeon).", "revPBE+D3 single point, 2 runs (4 atoms): 2 s (768 k-points) and 3 s (180 k-points, spin-polarised) on 4 vCPUs (AMD EPYC).", "revPBE+D3 relaxation (4 atoms, 180 k-points, 6 steps): 5 s on 4 vCPUs (AMD EPYC).", "revPBE+D3 single point with band energies, 3 runs (4 atoms, 192 k-points): from 1 s (bands at 15 k-points) to 4 s (bands at 196 k-points) on 4 vCPUs (AMD EPYC), summing to 7 s.", "s-dftd3, D3 dispersion energies at several volumes (4 atoms): 1 s on 4 vCPUs (Intel Xeon).", "Together these used 2.1 vCPU-minutes."]}}